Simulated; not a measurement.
{"formula": "BaZn2As2", "space_group": "Pnma", "property": "point defect", "of": {"defect": "Al on Zn's site", "site": ["Zn", "4c", 0.048, 0.25, 0.6172]}, "method": {"name": "r²SCAN supercell at one k-point, searched from several starting structures in PBEsol, corrected for its size, and set against HSE06's band edges", "program": "VASP 6.6.1, with our DFT code for the band edges and the permittivity, and pydefect 0.10.1 for the correction", "known_error": "Twenty donors' levels were 0.15 eV from measured ones on average, but the seven deeper than 0.1 eV were 0.4 off and the worst 1.4; formation energies were 0.5 eV off for Schottky and Frenkel pairs, nearly all in halides, and a like calculation of neutral oxygen vacancies was 0.8 eV off."}, "notes": ["Only the nearest neighbours are listed, so longer bonds may be left out."], "caution": "Some of these results are doubtful; see the notes after them.", "structure": {"cell": {"a": 10.032, "b": 4.246, "c": 10.874}, "sites": [["Ba", "4c", 0.247, 0.25, 0.3262], ["Zn", "4c", 0.048, 0.25, 0.6172], ["Zn", "4c", 0.099, 0.25, 0.0505], ["As", "4c", 0.3504, 0.25, 0.0399], ["As", "4c", 0.4788, 0.25, 0.6595]], "relaxed_in": "r²SCAN", "starting_structure": "a measured one from the Crystallography Open Database"}, "values": {"host_band_gap_eV": 0.78, "stable_charges": [1, 0], "further_charges_may_be_stable": true, "transition_levels": [{"charges": "+1/0", "above_valence_band_eV": 0.77, "below_conduction_band_eV": 0.01, "kind": "shallow donor"}], "formation_energy_with_fermi_level_at_valence_band_top_eV": {"+1": -0.13, "0": 0.64}, "formation_energy_with_fermi_level_in_mid_gap_eV": 0.26, "growth_for_these_energies": {"favours_the_defect": "most", "chemical_potentials_from_elements_at_0_K_eV": {"Al": -0.28, "Zn": -0.07}, "in_equilibrium_with": ["solid BaZn₁₃ from the Materials Project", "solid AlAs from the Materials Project", "solid Ba₃Al₃As₅ from the Materials Project"]}}, "ground_state": {"method": "r²SCAN", "program": "our DFT code", "energy_above_hull_meV_per_atom": 0, "magnetic_order": "none"}, "notes_on_the_results": {"notes": ["Charges from +1 to −1 were calculated, in a supercell of 60 atoms whose images lie 10.0 Å apart. There, at one mean-value k-point, away from Γ, VASP relaxed eleven defect structures with PBEsol, and then, with r²SCAN, the best at each charge that the defect held. A relaxation stops, often at its first step in the second functional, once it is predicted to gain under 4 meV more in the first or 8 meV in the second, and that gain is counted. One that runs out of steps may have up to 50 meV left. The size correction (after Kumagai and Oba) uses a static permittivity of 19 to 24 by axis, from our DFT code's perturbation theory with r²SCAN. That functional gives this crystal a direct gap of only 0.54 eV, so the permittivity is a rough one, from a coarse k-mesh that avoids the points of high symmetry. Of two sites it is on the one that is lowest at a charge of +1, by 0.04 eV in PBEsol. Its other charges were started only there, and on another site its levels may differ.", "Aligned by the mean electrostatic potential, HSE06's valence-band top lies 0.17 eV below r²SCAN's, and its conduction-band bottom 0.10 eV above r²SCAN's, whose gap is 0.51 eV with the supercell's settings. Unless it is said below, a deep level stays put while those edges move, so its depth changes by that edge's shift.", "The level (+1/0) is shallow: no deeper state of its electron was found by a search that began in PBEsol, and a hydrogen-like model with a calculated band mass of 0.34 free-electron masses binds it by under 0.01 eV.", "At a charge of +1, it has 4 As at 2.47 to 2.52 Å, where Zn had 4 As at 2.50 to 2.62 Å.", "At a charge of −1 the extra electrons spread widely from each of the search's usual starting structures that settled in PBEsol, whose conduction band lies too low. So four distorted starting structures were relaxed again at a k-point where that band lies 0.58 eV higher. None gave a settled structure with those electrons localised in the gap. A DX centre isn't ruled out.", "With the Fermi level less than 0.13 eV above the valence-band top its energy is below zero, so it would form until it had pushed the Fermi level back.", "The remaining notes are on the crystal's structure and ground state.", "Learned potentials relaxed some other structures of this formula and put them higher, and DFT didn't calculate them, so one may still be lower.", "At its size, the gap in r²SCAN is typically 20 to 40% too narrow, by our tests, and can be under half the real one."]}, "run_times": {"this_property": ["Our DFT code, r²SCAN single point (20 atoms, 24 k-points): 17 s on 4 vCPUs (Intel Xeon 6975P-C).", "Our DFT code, HSE06 single point (20 atoms, 32 k-points): 1.8 min on 32 vCPUs (AMD EPYC).", "Our DFT code, r²SCAN single point with band energies (20 atoms, 63 k-points, bands at 4 k-points): 18 s on 4 vCPUs (AMD EPYC 9R45).", "Our DFT code, r²SCAN DFPT permittivity and Born charges with their ground state (20 atoms, 20 k-points): 46 s on one H100 GPU.", "Our DFT code, r²SCAN DFPT Γ-point phonons with their ground state (20 atoms, 20 k-points): 24 min on 16 vCPUs (AMD EPYC).", "pydefect, finite-size charge corrections, 10 runs: 2 to 3 s each on 4 vCPUs, summing to 23 s.", "Its runs, timed or not, include those on the perfect crystal, and any on an element, but not those behind its hull of competing phases."]}}